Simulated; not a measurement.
{"formula": "CaPd6Sn6", "space_group": "Immm", "property": "optical response and colour of a metal", "method": {"name": "r²SCAN", "program": "dft", "known_error": "In our tests on 21 metals, its reflectance near 633 nm missed the measured one by 4 percentage points in the median, but by 19 to 28 in copper, TiN and AuAl₂, and in an earlier test by 38 in VN."}, "notes": ["The spectrum is that of independent particles, without local fields or spin–orbit coupling. The free electrons' damping isn't calculated, but taken as 0.1 eV. The transitions between bands are smeared by 0.1 eV, and their lifetimes, which would smooth peaks and dips, are left out.", "A reflectance is a flat surface's at normal incidence, and the colour is that of its mirror reflection in daylight. They and ε are means over polarisations. The film is free-standing and has that mean ε, and the sunlight is AM1.5G. The sphere is far smaller than the wavelength, and a value for a range is a mean over photon energy.", "The lowest plasmon is taken as the first energy at which ε₁ rises through zero with an ε₂ under 2, or under 5 if that zero is sharp. The strongest peak of energy loss can lie far higher. Over 8 eV ε₁ often grazes zero, so the plasmon can be many eV wide, and another zero could have counted. Its energy hasn't been tested against measurement."], "values": {"unscreened_plasma_energy_of_free_electrons_eV": 3.52, "least_unscreened_plasma_energy_over_polarisations_eV": 2.52, "polarisation_of_plasmon_and_onset": "along b", "lowest_plasmon_eV": 14.2, "interband_onset_eV": null, "reflectance_percent": {"450 nm": 55, "550 nm": 56, "633 nm": 57, "650 nm": 56}, "permittivity_at_633_nm": {"ε1": -1.9, "ε2": 21}, "interband_ε2": {"0.5 eV": 79, "0.75 eV": 46, "1 eV": 33, "1.25 eV": 30, "1.5 eV": 28, "2 eV": 21, "3 eV": 12, "5 eV": 8.0}, "plasmonic_quality_−ε1/ε2_at_633_nm": 0.09, "colour_CIELAB": {"L*": 80, "a*": -1, "b*": 1, "C*": 1}, "sunlight_absorbed_by_an_opaque_piece_percent": 40, "daylight_through_a_10_nm_film_percent": 22, "width_of_hyperbolic_range_eV": 0.0, "absorption_of_a_small_sphere_in_water_um2_per_um3": {"400 to 700 nm": 16, "700 to 1350 nm": 4.9}, "mean_interband_ε2_from_800_to_2500_nm": 39}, "structure": {"cell": {"a": 5.739, "b": 8.879, "c": 9.903}, "sites": [["Ca", "2a", 0, 0, 0], ["Pd", "4h", 0, 0.2477, 0.5], ["Pd", "8k", 0.25, 0.25, 0.25], ["Sn", "4g", 0, 0.3403, 0], ["Sn", "4i", 0, 0, 0.3347], ["Sn", "4j", 0.5, 0, 0.1678]], "relaxed_in": "r²SCAN", "starting_structure": "a calculated one from the Alexandria database"}, "ground_state": {"method": "r²SCAN", "program": "dft", "energy_above_hull_meV_per_atom": 41, "magnetic_order": "none"}, "notes_on_the_results": {"notes": ["The free electrons' plasma energy is 3.52 eV (2.7 along a, 4.9 along b and 2.5 along c). The plasmon is given for light polarised along b, where the crystal conducts best. With the transitions between bands, the lowest plasmon lies at 14.20 eV, where that polarisation's ε₁ rises through zero and ε₂, with the free electrons' part, is 0.86.", "For light polarised along b, the ε₂ of the transitions between bands is already over 1 at 0.3 eV, the lowest energy that is looked at, so no onset is given. A clear window, in which it stays under 1 just above the plasmon, is looked for only where the plasmon lies under 5 eV.", "At 633 nm, by axis, ε is −1.1 + 24i along a, −5.2 + 21i along b and 0.53 + 19i along c. Depending on the polarisation, it reflects 57% along a, 60% along b and 53% along c, a contrast of 7 points.", "The absorption of a small sphere of it in water has no strong, clear peak between 0.5 and 5 eV, but rises to 61 μm² per μm³ by 5 eV. The sphere's plasmon needs ε₁ near −3.5 and a small ε₂.", "From 0.51 eV to 1.60 eV, ε₁ is negative for one polarisation and positive for another, and that is the widest of several such stretches. But to count as hyperbolic it has to be larger in size than ε₂ in both, and no such range is 0.05 eV wide. Within that stretch it comes nearest at 0.86 eV, where ε is 11 + 39i along a, −49 + 45i along b and −3.2 + 39i along c."]}, "run_times": {"this_property": ["r²SCAN single point with independent-particle optics (13 atoms, 256 k-points, 128-point k-mesh for the optics, 210 bands, k·p interpolation between the k-points): 3.6 min on 4 vCPUs (AMD EPYC)."]}}